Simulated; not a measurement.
{"formula": "Co2(CO3)Cl2", "space_group": "P2_1/m", "property": "magnetic ordering temperature, exchange couplings and magnons", "method": {"name": "r²SCAN+U+rVV10 (U = 2.3 eV on Co) fit to collinear orders' energies, with a classical Monte Carlo", "program": "The DFT code and UppASD 6.0.2", "known_error": "On oxides and fluorides with a U it was mostly too low, and came within a quarter of the measured ordering temperature for 7 of 9 in our first test but only 1 of 11 in a second, where it gave 0.1 to 2 times the measured one, and it was far too high for a ferromagnetic iodide."}, "notes": ["These values belong to the calculated collinear order, which may well not be the real one, and another order would have others.", "The couplings are from the energies of collinear orders, with the relaxed crystal held. 28 runs were made, in cells of up to 32 atoms. The k-meshes have 20 to 40 points.", "The model leaves out anisotropy, which can hold a collinear order against a small gain.", "The Curie–Weiss temperature is much rougher than an ordering temperature, and can have the wrong sign where couplings compete.", "A coupling's neighbours are the number of such pairs that an atom of its first site has, on average.", "With the same couplings, quantum spins S would have mean-field and Curie–Weiss temperatures (S + 1)/S times as large as these classical ones.", "With a U the couplings and magnons may still be too strong. Classical spins order too low, which can hide that in the temperature.", "An element's sites are numbered as they come in the structure.", "The remaining notes are on the crystal's structure and ground state.", "In our tests on oxides, the gap in r²SCAN with a U missed measured ones by 0.5 eV on average, and was about as often too wide as too narrow.", "r²SCAN+U+rVV10 can choose the wrong magnetic order, or give one to a crystal that really has none."], "caution": "Some of these results are doubtful; see the notes after them.", "values": {"neel_temperature_K": null, "mean_field_temperature_K": null, "curie_weiss_temperature_K": -11, "model_keeps_the_order": false, "magnon_bandwidth_meV": null, "mean_spins_with_what_they_induce_μB": {"Co1": 3.0, "Co2": 3.0}, "chief_couplings": [{"pair": "Co1–Co1", "distance_Å": 2.97, "neighbours": 2, "spins": "parallel", "J_meV": 1.85}, {"pair": "Co1–Co1", "distance_Å": 4.76, "neighbours": 2, "spins": "opposed", "J_meV": 0.11}, {"pair": "Co1–Co1", "distance_Å": 5.61, "neighbours": 4, "spins": "opposed", "J_meV": -1.31}, {"pair": "Co1–Co2", "distance_Å": 3.26, "neighbours": 2, "spins": "parallel", "J_meV": 1.71}, {"pair": "Co1–Co2", "distance_Å": 4.03, "neighbours": 2, "spins": "opposed", "J_meV": 0.3}, {"pair": "Co1–Co2", "distance_Å": 5.32, "neighbours": 2, "spins": "parallel", "J_meV": -0.28}, {"pair": "Co1–Co2", "distance_Å": 6.09, "neighbours": 2, "spins": "opposed", "J_meV": 0.04}, {"pair": "Co1–Co2", "distance_Å": 7.4, "neighbours": 2, "spins": "opposed", "J_meV": -0.22}, {"pair": "Co2–Co2", "distance_Å": 4.76, "neighbours": 2, "spins": "opposed", "J_meV": -4.13}, {"pair": "Co2–Co2", "distance_Å": 5.08, "neighbours": 2, "spins": "opposed", "J_meV": -0.14}, {"pair": "Co2–Co2", "distance_Å": 5.57, "neighbours": 2, "spins": "opposed", "J_meV": -0.06}, {"pair": "Co2–Co2", "distance_Å": 5.95, "neighbours": 2, "spins": "parallel", "J_meV": -0.86}]}, "structure": {"cell": {"a": 4.761, "b": 5.947, "c": 8.343, "beta": 101.28}, "sites": [["Co", "2a", 0, 0, 0], ["Co", "2e", 0.2815, 0.25, 0.7213], ["C", "2e", 0.5553, 0.25, 0.1334], ["O", "2e", 0.2796, 0.25, 0.0954], ["O", "4f", 0.3058, 0.5631, 0.8528], ["Cl", "2e", 0.244, 0.25, 0.4575], ["Cl", "2e", 0.8056, 0.25, 0.7801]], "relaxed_in": "r²SCAN+U+rVV10 (U = 2.3 eV on Co)", "starting_structure": "a calculated one from the Open Quantum Materials Database"}, "ground_state": {"method": "r²SCAN+U+rVV10", "program": "dft", "energy_above_hull_meV_per_atom": 163, "magnetic_order": "antiferromagnetic"}, "notes_on_the_results": {"notes": ["They are fitted to E = −Σ J e·e over pairs of unit vectors, so a positive J favours parallel spins. There are 16 couplings, out to 7.4 Å, which take in those of longer bonds. Of the couplings, 4 are too small to tell from none, and taken as none. The fit has no separate term for one bond within that reach, at 7.10 Å, so its coupling is either missing or taken in by others. The fit misses the energies by 0.02 meV per spin, where those energies span 9.9 meV per spin.", "All of one atom's couplings add up to: Co1 +11.4, Co2 +9.58 meV. In such a sum each counts as positive where it favours this order. In the model, parallel spins lie 6.6 meV per spin above this order, with the structure held.", "Cooled in UppASD, the model ends in a spiral or canted state, 0.08 meV per spin below this order. That gain is 1.5% of the cooled state's energy. In that state the Co1–Co2 pairs at 3.26 Å that are parallel in this order have a mean cosine of +0.78, and the Co2–Co2 pairs at 5.95 Å that are parallel in this order have a mean cosine of −0.04.", "In a classical Monte Carlo (UppASD) the cooled state orders at 25 K, against 41 K in mean field. Since that state isn't the collinear order that was calculated, neither of its temperatures is given as a value.", "The remaining notes are on the crystal's structure and ground state.", "Started from a learned potential's guess instead, DFT relaxes the crystal into another form, with space group P2_1/m and 14.49 Å³ per atom, which is 6 meV per atom lower.", "Another structure of this formula, one from OQMD in space group P2_1/m too, with much the same sites, lies 6 meV per atom below the crystal."]}, "run_times": {"this_property": ["r²SCAN+U+rVV10 single point, 26 runs (spin-polarised): from 7 s (32 atoms, 24 k-points) to 46 s (32 atoms, 3×3×3 k-mesh) on 16 vCPUs, summing to 9.9 min.", "r²SCAN+U+rVV10 single point, 2 runs (16 atoms, 40 k-points, spin-polarised): 29 s each on 4 vCPUs (Intel Xeon).", "UppASD, classical Heisenberg Monte Carlo temperature scan with the model's ground state (8 spins and 72 couplings per cell, supercells of some thousands of spins): 32 s on 16 vCPUs (AMD EPYC).", "Together these used 2.8 vCPU-hours."]}}